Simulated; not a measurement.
{"formula": "La2GaSn", "space_group": "P2_1/m", "property": "relaxed structure and formation energy", "method": {"name": "r²SCAN", "program": "dft", "known_error": "On alloys and other crystals with few anions or none in our tests, it missed measured formation enthalpies by 0.05 eV per atom and volumes by 1.5% on average. Its competing phases and elements may have used any of our builds. Put on one zero, their energies agreed within 0.13 meV per atom in nine of ten, but about one magnetic run in fifty ended in another state."}, "notes": ["A learned potential took the relaxation's first steps, and DFT finished it. No distortion of lower symmetry was looked for, except any that an order of spins or orbitals brings, so the crystal may be unstable against one.", "The values with spin–orbit coupling rest on a further run, with no atom moved and the spins started along c. All the others leave it out.", "The hull is built from a list of measured and predicted phases of these elements, in the same method. Most of those were relaxed by a learned potential and then loosely by DFT, which in a few left the potential's cell as it was.", "The states at the Fermi level are averaged over about 0.1 eV.", "A label such as La1 counts that element's sites, in the structure's order.", "The formation energy is relative to double hcp La, α-Ga and grey Sn.", "r²SCAN puts grey tin, the reference for Sn, about 0.1 eV per atom too far below white tin, the metal (against the real difference in Mehl et al., arXiv:2010.07168). So a metal's formation energy can be about 0.1 eV too high for each Sn atom, as our fit to measured intermetallics also finds, with a wide scatter. That changes its energy above the hull only where elemental Sn is a competing phase.", "r²SCAN can give a metal moments that are too large, or that the real one lacks, and can choose the wrong order."], "caution": "Some of these results are doubtful; see the notes after them.", "structure": {"cell": {"a": 6.367, "b": 4.354, "c": 9.201, "beta": 108.06}, "sites": [["La", "2e", 0.202, 0.25, 0.4245], ["La", "2e", 0.7212, 0.25, 0.9349], ["Ga", "2e", 0.1373, 0.25, 0.7872], ["Sn", "2e", 0.6373, 0.25, 0.2857]], "relaxed_in": "r²SCAN", "before_relaxation": {"source": "a calculated one from the Alexandria database", "space_group": "P2_1/m", "cell": {"a": 6.379, "b": 4.341, "c": 9.217, "beta": 108.25}, "sites": [["La", "2e", 0.2008, 0.25, 0.424], ["La", "2e", 0.7199, 0.25, 0.9364], ["Ga", "2e", 0.1353, 0.25, 0.7884], ["Sn", "2e", 0.6341, 0.25, 0.2871]]}}, "values": {"formation_energy_eV_per_atom": -0.838, "energy_above_hull_meV_per_atom": 24, "cohesive_energy_eV_per_atom": 4.33, "band_gap_eV": 0.0, "states_at_fermi_level_per_eV_per_atom": 0.44, "unenhanced_sommerfeld_coefficient_mJ_per_K2_per_mol_of_atoms": 1.03, "density_g_per_cm3": 6.39, "volume_Å3_per_atom": 30.31, "magnetic_order": "ferromagnetic", "kind_of_order_is_decided_in_this_method": false, "net_moment_μB_per_formula_unit": 1.01, "formation_energy_with_spin_orbit_eV_per_atom": -0.841, "band_gap_with_spin_orbit_eV": 0.0, "states_at_fermi_level_with_spin_orbit_per_eV_per_atom": 0.44, "dimensions_of_bonding": 3, "is_polar": false, "nearest_neighbours_Å": {"Ga–Sn": 2.8, "La–Ga": 3.25}, "neighbours": {"La1": "3 Ga (2 at 3.25 and 1 at 3.49 Å), 4 Sn (2 at 3.35, 1 at 3.39 and 1 at 3.42 Å) and 6 La (2 at 3.94, 2 at 4.11 and 2 at 4.22 Å)", "La2": "4 Ga (2 at 3.27, 1 at 3.33 and 1 at 3.54 Å), 3 Sn (2 at 3.35 and 1 at 3.43 Å) and 6 La (2 at 4.02, 2 at 4.03 and 2 at 4.11 Å)", "Ga": "2 Sn at 2.80 Å (102° apart) and 7 La at 3.25 to 3.54 Å", "Sn": "2 Ga at 2.80 Å (102° apart) and 7 La at 3.35 to 3.43 Å"}, "lowest_mixture_of_other_formulas": [{"formula": "La4Sn3", "space_group": "I-43d", "share_of_atoms": 0.583, "formation_energy_eV_per_atom": -0.931, "structure_is_by_analogy": true}, {"formula": "La2Ga3", "space_group": "Cmcm", "share_of_atoms": 0.417, "formation_energy_eV_per_atom": -0.768, "structure_is_from": "Alexandria"}], "energy_above_that_mixture_meV_per_atom": 24}, "notes_on_the_results": {"notes": ["Learned potentials relaxed some other structures of this formula and put them higher, and DFT didn't calculate them. The nearest is in space group Fm-3m, and is estimated to lie about 170 meV per atom higher.", "The relaxed crystal is itself among the listed phases, one from Alexandria.", "The magnetic order is undecided, since the lowest states are too close to rank with confidence."]}, "run_times": {"relaxation_and_ground_state": ["The learned potential PET-MAD, first guess at the structure, which DFT may not use (8 atoms): 11 s on 4 vCPUs (AMD EPYC).", "r²SCAN single point, 2 runs (8 atoms): 19 s (200 k-points, light settings) and 23 s (36 k-points, spin-polarised) on 4 vCPUs (AMD EPYC).", "r²SCAN single point, 34 runs (spin-polarised): from 10 s (8 atoms, 192 k-points, light settings) to 53 s (16 atoms, 100 k-points, light settings) on 16 vCPUs (AMD EPYC), summing to 14 min.", "r²SCAN relaxation (8 atoms, 168 k-points, spin-polarised, 5 steps): 17 s on 16 vCPUs (AMD EPYC).", "r²SCAN single point with band energies (8 atoms, 360 k-points, bands at 272 k-points, spin-polarised): 38 s on 16 vCPUs (AMD EPYC).", "r²SCAN single point with density of states (8 atoms, 80 k-points, 640-point k-mesh for the density of states, spin-polarised): 17 s on 16 vCPUs (AMD EPYC).", "r²SCAN+SOC single point with density of states (8 atoms, 80 k-points, 640-point k-mesh for the density of states): 43 s on 16 vCPUs (AMD EPYC).", "Together these used 4.3 vCPU-hours."]}}